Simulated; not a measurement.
{"formula": "CsPd2S3", "space_group": "R-3m", "property": "spin–orbit splittings at the band edges", "method": {"name": "r²SCAN with spin–orbit coupling", "program": "dft", "known_error": "In our tests on 11 semiconductors with no atom heavier than tellurium, r²SCAN's split-off energies were typically 5% under the measured ones (in Carrier and Wei, arXiv:cond-mat/0403409), while its gaps are usually too narrow, and its spin splittings have had only one test against measurement (Sakano et al., arXiv:1205.3005)."}, "notes": ["The bands, and so the gap, were made self-consistent with spin–orbit coupling, with no atom moved.", "The crystal has an inversion, which with time reversal keeps every level twofold, so no band's spins are split.", "Coordinates of k are in the reciprocal axes of the conventional cell.", "The remaining notes are on the crystal's structure and ground state.", "The gap in r²SCAN+rVV10 is typically 20 to 30% too narrow, by our tests."], "structure": {"cell": {"a": 6.98, "c": 21.165}, "sites": [["Cs", "6c", 0, 0, 0.1951], ["Pd", "3a", 0, 0, 0], ["Pd", "9e", 0.5, 0, 0], ["S", "18h", 0.1631, 0.8369, 0.6087]], "relaxed_in": "r²SCAN+rVV10", "starting_structure": "a calculated one from the Alexandria database"}, "values": {"r²SCAN_gap_without_the_coupling_eV": 1.18, "r²SCAN_gap_with_the_coupling_eV": 1.14, "valence_top_at": "zone-boundary point k = (0, 0.5, 1)", "conduction_bottom_at": "zone-boundary point k = (0, 0.5, 1)", "valence_spin_splitting_meV": 0, "valence_spin_splitting_coefficient_α_eV_Å": 0, "conduction_spin_splitting_meV": 0, "conduction_spin_splitting_coefficient_α_eV_Å": 0}, "ground_state": {"method": "r²SCAN+rVV10", "program": "dft", "energy_above_hull_meV_per_atom": 6, "magnetic_order": "none"}, "notes_on_the_results": {"notes": ["Without the coupling, neither edge is a threefold level that lies clear of the other bands, so no split-off energy is given."]}, "run_times": {"this_property": ["r²SCAN single point, 2 runs (12 atoms): 12 s (50 k-points) and 25 s (162 k-points) on 4 vCPUs (Intel Xeon).", "r²SCAN single point with band energies, 2 runs (12 atoms, 50 k-points): 23 s (bands at 25 k-points) and 30 s (bands at 30 k-points) on 4 vCPUs (Intel Xeon).", "r²SCAN+SOC single point with band energies (12 atoms, 50 k-points, with a search for the band edges over many further k-points): 15 s on 16 vCPUs (Intel Xeon).", "Together these used 10 vCPU-minutes."]}}